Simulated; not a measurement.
{"material": "amorphous SiO₂/largely crystalline HfO₂ with an oxide layer of 75% Ho and 25% Gd", "family": "dipole layers between amorphous silica and largely crystalline hafnia", "design": {"dopant": "Ho", "codopant": "Gd", "share": 25}, "added_cations_1e14_per_cm2": {"Gd": 1.81, "Ho": 5.44}, "method": "Learned potentials made this structure. NEP89 quenched the two films, and PET-MAD relaxed them, and then, with every mass set to 25 u, melted the middle of the stack at 5000 K, held it at 3200 K for 4.5 ps, cooled it to 1400 K in 9 ps and then to 100 K, and relaxed it. r²SCAN in VASP at 420 eV (PAW, Γ point, dipole correction) then relaxed it for up to 12 steps, towards 0.12 eV/Å. Atoms tagged 0 stayed where the potentials put them, and those tagged 2 moved as one body. A threshold shift is the vacuum step of a blank, which is the same stack with a layer of HfO₂, less this stack's. The learned potential is poor for open 4f shells, so it melted Y in place of Gd, and only the DFT relaxation tells the two apart. There Gd is trivalent, with its 4f electrons held in the core, so their levels are left out of the gap. The learned potential is poor for open 4f shells, so it melted Y in place of Ho, and only the DFT relaxation tells the two apart. There Ho is trivalent, with its 4f electrons held in the core, so their levels are left out of the gap. Our DFT code has no PAW file of Eu, Gd or Yb with 4f in the core, so VASP calculated these cells. The undoped ones are our DFT code's.", "check_against_measurements": "This method missed its check: for six elements, differences between mean shifts were 0.32 V off, where 0.25 was allowed and predicting no change gives 0.44. That supports a large change's direction, and not its size. The other quantities are unchecked. Measured with Gd alone, in other stacks: about −0.35 V from a cap of unknown dose, though +0.11 V without the gate's silicon overlayer (Caraveo-Frescas et al., Applied Physics Letters, 2012). No measured shift was compared for Ho.", "limits": "There is no silicon channel, gate metal or fixed charge, and the layer was put at the interface by hand. The potentials have no explicit long-range electrostatics. PET-MAD's energies favour large dipoles more than r²SCAN's do, so it probably exaggerates differences between layers. The slab's free faces can set its gap. The melt's height is fixed by an assumed volume for each oxide, which the added thickness mostly repeats.", "note": "This is one small glass. Its step scatters from glass to glass by 0.6 to 1.2 V, depending on the layer, so only the mean of many is a prediction. A state's shares are of its weight inside VASP's PAW spheres, and another division would give other shares.", "caution": "Some of these results are doubtful; see the notes after them.", "zero_of_the_shifts": "The blank only adds HfO₂ to HfO₂, which should shift nothing, yet its vacuum step lies 0.26 ± 0.05 V from that of the stack with no layer, for an unknown cause. So the zero of these shifts is unsure by about that much, and those from the blank were mostly more negative than the measured ones. This layer's mean shift is negative from the blank and positive from the stack with no layer, so the calculation doesn't show which way it moves a threshold.", "threshold_shift_of_all_cells_V": {"mean": -0.245, "standard_error": 0.076, "cells": 127, "mean_from_the_stack_with_no_layer": 0.015}, "r2SCAN": {"vacuum_step_hafnia_less_silica_eV": -3.069, "slab_gap_eV": 3.702, "highest_filled_state_shares": {"Si": 0.01, "O": 0.93, "Hf": 0.0, "Ho": 0.06, "Gd": 0.0}, "lowest_empty_state_shares": {"Si": 0.0, "O": 0.15, "Hf": 0.85, "Ho": 0.0, "Gd": 0.0}, "threshold_shift_V": 0.764, "largest_force_left_eV_per_angstrom": 0.3, "dopants": {"Gd": {"effective_coordination_number": 4.15, "oxygen_bond_angstrom": 2.232, "share_of_its_oxygens_on_Si": 1.0, "share_of_its_oxygens_on_Hf": 0.0}, "Ho": {"effective_coordination_number": 5.33, "oxygen_bond_angstrom": 2.249, "share_of_its_oxygens_on_Si": 0.6, "share_of_its_oxygens_on_Hf": 0.53}}, "Si_O_Si_bridges": 37, "oxygens_on_one_Si": 22, "O_O_bonds": 0}, "structure_from_the_learned_potentials": {"cell_angstrom": [10.5, 10.5, 29.0], "elements": "Si O Si Si Si O O Si O O Si O O O O O Si O Si O O O O Si O Si Si O O O O Si O O O Si Si Si O O O Si Si Si Si O Si O O O O O O Si O O Si O O O O O O O O O Si O O Si O O Hf Hf O O O O Hf O Hf O O O O O O O Hf O O O O Hf Hf O O O Hf Hf O O Hf Hf O O O Hf O O O O O O O Hf Hf O Hf O O O O O O O O Hf O Hf O Hf Hf O O Hf O Hf O Hf O Hf Hf O O Ho O Gd O Ho Ho O O O O O O O Ho Ho Gd O Ho O", "tags": "00010100000110000111010101100011010000111011011010101100001101001110101121222121112211121121222212212221221122112221221111221112121121122122111111111111111111111111", "positions_angstrom": [[4.517, 4.554, 6.031], [3.075, 4.313, 6.724], [4.161, 9.939, 6.048], [6.57, 9.732, 14.723], [8.043, 7.101, 6.114], [4.401, 0.55, 10.026], [4.951, 3.144, 5.375], [3.866, 0.668, 8.529], [1.1, 3.578, 8.391], [8.564, 9.489, 8.48], [5.426, 1.963, 6.392], [0.0, 0.237, 10.132], [0.291, 1.406, 12.545], [9.339, 2.092, 8.119], [1.422, 2.11, 6.284], [8.844, 5.83, 5.517], [1.598, 0.598, 6.865], [9.892, 8.127, 10.334], [5.635, 1.291, 16.569], [8.279, 10.079, 11.127], [9.036, 8.365, 6.176], [2.025, 9.539, 14.422], [6.899, 2.22, 6.957], [0.501, 9.194, 14.927], [2.257, 0.732, 8.343], [7.126, 9.09, 11.796], [9.359, 9.562, 9.931], [7.51, 6.721, 7.612], [4.508, 1.939, 7.746], [8.569, 0.456, 6.223], [3.838, 0.014, 12.645], [2.749, 9.372, 12.966], [5.689, 4.797, 7.138], [4.311, 5.547, 12.472], [2.621, 10.382, 5.829], [6.006, 6.187, 7.91], [9.541, 4.578, 6.233], [8.461, 1.982, 6.738], [5.865, 8.764, 10.921], [5.671, 5.976, 9.423], [3.481, 7.923, 12.923], [9.264, 9.726, 7.012], [2.919, 6.354, 12.858], [3.916, 3.613, 15.531], [1.624, 3.633, 6.838], [9.778, 4.765, 12.695], [1.028, 0.577, 11.356], [5.227, 0.574, 5.577], [7.766, 7.672, 12.264], [0.638, 4.596, 5.974], [5.445, 0.276, 15.303], [5.017, 7.252, 7.19], [1.579, 9.588, 11.839], [3.853, 1.121, 11.435], [9.304, 4.631, 7.866], [4.519, 5.859, 5.04], [5.155, 7.275, 5.563], [0.322, 10.137, 7.057], [0.601, 7.823, 15.844], [4.728, 2.34, 11.921], [6.736, 7.377, 5.179], [3.468, 4.713, 16.725], [4.384, 8.617, 5.142], [4.37, 9.854, 7.688], [2.763, 3.158, 14.544], [9.519, 3.63, 10.31], [8.7, 4.003, 11.716], [8.979, 3.137, 5.716], [6.767, 10.029, 13.117], [10.008, 3.449, 8.752], [1.599, 6.34, 11.973], [7.332, 4.915, 11.599], [3.745, 2.862, 22.44], [2.172, 6.585, 19.881], [8.988, 1.452, 21.954], [3.747, 1.49, 23.914], [1.998, 3.98, 22.137], [0.175, 10.489, 19.943], [0.246, 2.866, 22.435], [7.44, 2.626, 20.264], [5.444, 1.271, 19.891], [9.131, 2.512, 18.067], [5.494, 1.452, 21.954], [3.743, 6.75, 23.885], [1.672, 4.866, 19.05], [2.35, 5.893, 14.352], [5.619, 0.241, 17.874], [2.0, 9.237, 22.126], [5.612, 6.518, 19.707], [3.604, 2.571, 20.317], [7.246, 4.311, 23.958], [3.799, 7.829, 20.173], [3.742, 4.308, 23.96], [0.249, 8.12, 22.406], [5.494, 5.458, 23.524], [8.994, 3.977, 22.143], [7.972, 10.443, 15.193], [3.752, 9.546, 23.944], [8.998, 0.196, 23.532], [1.973, 6.377, 16.238], [5.494, 3.978, 22.148], [0.248, 4.311, 23.952], [7.248, 8.117, 22.41], [3.587, 3.705, 18.6], [0.245, 6.75, 23.878], [5.491, 6.705, 21.932], [3.847, 0.097, 19.862], [8.905, 6.606, 19.825], [5.503, 9.235, 22.129], [1.998, 6.71, 21.928], [1.971, 2.467, 18.202], [7.223, 5.318, 20.151], [7.243, 1.492, 23.915], [0.25, 9.548, 23.944], [0.248, 1.491, 23.905], [9.089, 1.233, 19.86], [3.75, 8.118, 22.407], [7.243, 6.751, 23.886], [7.364, 3.912, 18.664], [3.981, 5.346, 19.702], [9.261, 5.003, 18.666], [8.763, 10.479, 18.098], [8.99, 6.707, 21.928], [7.252, 9.547, 23.949], [7.228, 7.898, 20.286], [1.889, 7.49, 18.137], [8.752, 7.873, 18.275], [1.997, 5.458, 23.516], [0.251, 7.46, 20.221], [7.243, 2.864, 22.441], [0.184, 2.59, 20.206], [7.239, 9.197, 18.644], [8.995, 5.458, 23.518], [10.494, 10.284, 16.049], [7.157, 0.088, 20.075], [5.501, 0.196, 23.533], [2.002, 1.454, 21.952], [8.938, 1.205, 16.394], [8.998, 9.235, 22.126], [2.001, 0.196, 23.53], [5.493, 2.933, 18.7], [0.326, 3.75, 18.137], [1.966, 1.05, 19.739], [5.703, 7.931, 18.17], [6.196, 5.383, 17.875], [0.697, 3.614, 14.12], [0.678, 4.614, 16.343], [5.841, 3.753, 12.812], [2.31, 1.512, 11.057], [5.481, 6.484, 16.102], [5.891, 6.672, 11.296], [1.991, 10.281, 18.138], [9.681, 2.266, 14.93], [3.662, 7.478, 16.333], [6.399, 8.229, 15.191], [10.017, 9.016, 13.66], [5.262, 4.324, 14.918], [4.356, 2.318, 16.499], [0.198, 9.082, 18.048], [3.698, 9.034, 18.104], [10.078, 7.202, 12.193], [7.038, 2.1, 16.596], [8.861, 0.797, 13.165], [8.008, 2.695, 12.461]]}, "structure_after_r2SCAN": {"cell_angstrom": [10.5, 10.5, 29.0], "elements": "Si O Si Si Si O O Si O O Si O O O O O Si O Si O O O O Si O Si Si O O O O Si O O O Si Si Si O O O Si Si Si Si O Si O O O O O O Si O O Si O O O O O O O O O Si O O Si O O Hf Hf O O O O Hf O Hf O O O O O O O Hf O O O O Hf Hf O O O Hf Hf O O Hf Hf O O O Hf O O O O O O O Hf Hf O Hf O O O O O O O O Hf O Hf O Hf Hf O O Hf O Hf O Hf O Hf Hf O O Ho O Gd O Ho Ho O O O O O O O Ho Ho Gd O Ho O", "tags": "00010100000110000111010101100011010000111011011010101100001101001110101121222121112211121121222212212221221122112221221111221112121121122122111111111111111111111111", "positions_angstrom": [[4.517, 4.554, 6.031], [3.075, 4.313, 6.724], [4.161, 9.939, 6.048], [6.583, 9.504, 14.721], [8.043, 7.101, 6.114], [4.386, 0.521, 10.033], [4.951, 3.144, 5.375], [3.866, 0.668, 8.529], [1.1, 3.578, 8.391], [8.564, 9.489, 8.48], [5.426, 1.963, 6.392], [-0.014, 0.229, 10.17], [0.284, 1.326, 12.604], [9.339, 2.092, 8.119], [1.422, 2.11, 6.284], [8.844, 5.83, 5.517], [1.598, 0.598, 6.865], [9.951, 8.113, 10.3], [5.642, 1.032, 16.604], [8.272, 10.007, 11.131], [9.036, 8.365, 6.176], [2.046, 9.481, 14.436], [6.899, 2.22, 6.957], [0.556, 9.021, 14.936], [2.257, 0.732, 8.343], [7.12, 8.995, 11.758], [9.365, 9.539, 9.922], [7.51, 6.721, 7.612], [4.508, 1.939, 7.746], [8.569, 0.456, 6.223], [3.857, -0.033, 12.652], [2.776, 9.318, 12.979], [5.689, 4.797, 7.138], [4.402, 5.504, 12.504], [2.621, 10.382, 5.829], [6.006, 6.187, 7.91], [9.541, 4.578, 6.233], [8.461, 1.982, 6.738], [5.845, 8.656, 10.913], [5.697, 5.926, 9.425], [3.503, 7.871, 12.96], [9.264, 9.726, 7.012], [2.998, 6.287, 12.886], [3.909, 3.387, 15.563], [1.624, 3.633, 6.838], [9.869, 4.534, 12.756], [1.031, 0.526, 11.38], [5.227, 0.574, 5.577], [7.802, 7.589, 12.199], [0.638, 4.596, 5.974], [5.466, 0.047, 15.317], [5.017, 7.252, 7.19], [1.598, 9.547, 11.856], [3.853, 1.078, 11.446], [9.304, 4.631, 7.866], [4.519, 5.859, 5.04], [5.155, 7.275, 5.563], [0.322, 10.137, 7.057], [0.705, 7.634, 15.824], [4.727, 2.298, 11.929], [6.736, 7.377, 5.179], [3.437, 4.433, 16.784], [4.384, 8.617, 5.142], [4.37, 9.854, 7.688], [2.771, 2.958, 14.549], [9.541, 3.587, 10.319], [8.754, 3.868, 11.747], [8.979, 3.137, 5.716], [6.778, 9.865, 13.13], [10.008, 3.449, 8.752], [1.665, 6.266, 12.022], [7.428, 4.838, 11.677], [3.788, 2.442, 22.428], [2.202, 6.218, 19.876], [9.031, 1.031, 21.942], [3.79, 1.07, 23.902], [2.04, 3.56, 22.125], [0.209, 10.122, 19.906], [0.289, 2.445, 22.423], [7.488, 2.253, 20.246], [5.472, 0.915, 19.883], [9.216, 2.183, 18.086], [5.536, 1.031, 21.942], [3.786, 6.329, 23.873], [1.681, 4.478, 19.138], [2.515, 5.779, 14.386], [5.615, -0.04, 17.888], [2.043, 8.816, 22.114], [5.665, 6.15, 19.689], [3.626, 2.211, 20.313], [7.288, 3.89, 23.946], [3.835, 7.462, 20.177], [3.785, 3.887, 23.948], [0.291, 7.7, 22.394], [5.536, 5.038, 23.512], [9.036, 3.557, 22.131], [7.984, 10.212, 15.198], [3.794, 9.126, 23.932], [9.041, -0.225, 23.52], [2.01, 6.12, 16.233], [5.536, 3.558, 22.136], [0.29, 3.89, 23.94], [7.291, 7.696, 22.398], [3.602, 3.358, 18.608], [0.287, 6.33, 23.866], [5.534, 6.285, 21.92], [3.877, -0.248, 19.889], [8.954, 6.242, 19.819], [5.545, 8.814, 22.117], [2.04, 6.289, 21.916], [1.982, 2.13, 18.204], [7.255, 4.951, 20.147], [7.285, 1.072, 23.903], [0.292, 9.127, 23.932], [0.29, 1.071, 23.893], [9.136, 0.884, 19.852], [3.792, 7.697, 22.395], [7.285, 6.33, 23.874], [7.395, 3.559, 18.664], [4.016, 5.023, 19.643], [9.297, 4.652, 18.669], [8.775, 10.157, 18.097], [9.032, 6.286, 21.916], [7.295, 9.126, 23.937], [7.278, 7.519, 20.284], [1.881, 7.146, 18.158], [8.821, 7.548, 18.309], [2.04, 5.038, 23.504], [0.286, 7.073, 20.254], [7.285, 2.443, 22.429], [0.231, 2.184, 20.251], [7.296, 8.846, 18.668], [9.038, 5.037, 23.506], [10.512, 10.046, 16.105], [7.174, -0.28, 20.085], [5.543, -0.225, 23.521], [2.044, 1.033, 21.94], [8.954, 0.919, 16.421], [9.04, 8.815, 22.114], [2.043, -0.224, 23.518], [5.517, 2.623, 18.754], [0.378, 3.459, 18.079], [1.992, 0.71, 19.734], [5.766, 7.612, 18.186], [6.255, 5.067, 17.878], [0.69, 3.224, 14.021], [0.729, 4.383, 16.368], [5.879, 3.667, 12.864], [2.3, 1.487, 11.117], [5.53, 6.252, 16.141], [5.956, 6.562, 11.289], [2.043, 9.942, 18.151], [9.671, 2.0, 14.962], [3.721, 7.191, 16.44], [6.415, 7.995, 15.194], [10.066, 8.869, 13.672], [5.254, 4.134, 14.988], [4.374, 2.085, 16.526], [0.244, 8.778, 18.02], [3.729, 8.679, 18.179], [10.106, 7.087, 12.136], [7.059, 1.835, 16.675], [8.835, 0.646, 13.18], [8.053, 2.541, 12.459]]}, "notes_on_the_results": {"known_limit": "Where our DFT code holds a lanthanide's 4f shell in the core, it uses pslibrary's PAW files with an added f projector. That projector was set by agreement with VASP, so a repeat in VASP isn't wholly independent. "}, "run_times": ["melt and quench of 2 cells with the learned potential PET-MAD, 64 runs (164 atoms): 2,476 to 5,236 s each on 4 vCPUs (AMD EPYC, Intel Xeon).", "r²SCAN relaxation in VASP, 128 runs (164 atoms): 1,748 to 6,874 s each on 16 vCPUs (AMD EPYC, Intel Xeon).", "HSE06 single point in VASP, 4 runs (164 atoms): 1,313 to 2,103 s each on 16 vCPUs (AMD EPYC, Intel Xeon)."]}